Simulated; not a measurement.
{"formula": "Ca2SiSe4", "space_group": "Pnma", "property": "point defect", "of": {"defect": "P on Si's site"}, "method": {"name": "r²SCAN+rVV10 supercell at one k-point, searched from several starting structures in PBEsol, corrected for its size, and set against HSE06's band edges", "program": "VASP 6.6.1, with our DFT code for the band edges and the permittivity, and pydefect 0.10.1 for the correction"}, "notes": ["Charges from +1 to −1 were calculated, in a supercell of 56 atoms whose images lie 10.7 Å apart. There, at one mean-value k-point, away from Γ, VASP relaxed eleven defect structures with PBEsol, and then, with r²SCAN+rVV10, the best at each charge that the defect held. A relaxation stops, often at its first step in the second functional, once it is predicted to gain under 4 meV more in the first or 8 meV in the second, and that gain is counted. One that runs out of steps may have up to 50 meV left. The size correction (after Kumagai and Oba) uses a static permittivity of 7.8 to 8.6 by axis.", "The remaining notes are on the crystal's structure and ground state.", "The gap in r²SCAN+rVV10 is typically 20 to 30% too narrow, by our tests."], "caution": "Some of these results are doubtful; see the notes after them.", "values": {"host_band_gap_eV": 3.46, "stable_charges": [1, 0, -1], "transition_levels": [{"charges": "+1/0", "above_valence_band_eV": 1.96, "below_conduction_band_eV": 1.49}, {"charges": "0/-1", "above_valence_band_eV": 2.26, "below_conduction_band_eV": 1.2}], "formation_energy_with_fermi_level_at_valence_band_top_eV": {"+1": -0.45, "0": 1.51, "-1": 3.77}, "formation_energy_with_fermi_level_in_mid_gap_eV": 1.28, "growth_for_these_energies": {"favours_the_defect": "most", "chemical_potentials_from_elements_at_0_K_eV": {"P": 0.0, "Si": -0.87}, "in_equilibrium_with": ["the phases into which the crystal would decompose, in its place", "solid CaSe from the Materials Project", "solid SiSe₂ (structure by analogy)", "solid Ca₂P₂Se₆ from the Materials Project"]}, "unpaired_electrons": {"+1": 0, "0": 1, "-1": 0}, "capture_of_a_carrier": {"charge_before": 0, "captures": "hole", "zero_phonon_line_eV": 1.96, "relaxation_energy_eV": 0.59, "mean_phonon_energy_meV": 24, "huang_rhys_factor": 24.4, "classical_barrier_to_nonradiative_capture_eV": 0.8, "emission_peak_if_radiative_eV": 1.37, "emission_width_at_300_K_eV": 0.43}}, "structure": {"cell": {"a": 14.038, "b": 8.527, "c": 6.521}, "sites": [["Ca", "4a", 0, 0, 0], ["Ca", "4c", 0.2275, 0.25, 0.4767], ["Si", "4c", 0.4074, 0.25, 0.9005], ["Se", "4c", 0.0586, 0.25, 0.7297], ["Se", "4c", 0.4085, 0.25, 0.2464], ["Se", "8d", 0.1702, 0.5399, 0.2606]], "relaxed_in": "r²SCAN+rVV10", "starting_structure": "a calculated one from the Materials Project"}, "ground_state": {"method": "r²SCAN+rVV10", "program": "our DFT code", "energy_above_hull_meV_per_atom": 8, "magnetic_order": "none"}, "notes_on_the_results": {"notes": ["Aligned by the mean electrostatic potential, HSE06's valence-band top lies 0.34 eV below r²SCAN+rVV10's, and its conduction-band bottom 0.28 eV above r²SCAN+rVV10's, whose gap is 2.84 eV with the supercell's settings. Unless it is said below, a deep level stays put while those edges move, so its depth changes by that edge's shift.", "At a charge of +1, it has 4 Se at 2.20 to 2.23 Å, where Si had 4 Se at 2.26 to 2.29 Å. At a charge of 0, with one unpaired electron and 86% of the atoms' spin on one P and four Se, it has 4 Se at 2.33 Å, where Si had 4 Se at 2.26 to 2.29 Å. At a charge of −1, it has 4 Se at 2.42 to 2.54 Å, where Si had 4 Se at 2.26 to 2.29 Å.", "These energies put the crystal 8 meV per atom above its competing phases of other formulas, which is within the functional's error, so it is taken as level with them, which narrows the chemical potentials' range or fixes them.", "At a charge of 0 the defect can capture a hole from the valence-band top, which frees 1.96 eV. The atoms then move, by 2.9 amu^½ Å in mass-weighted distance, and give 0.59 eV to phonons, so the emission peaks at 1.37 eV. Of that relaxation, 0.13 eV is the correction for the cell's size, mostly for the ions' polarisation beyond it. The motion and its forces are only those within the cell. By the forces that set off that motion, the phonons' mean energy is 24 meV, and so the Huang–Rhys factor is 24. That makes the band 0.28 eV wide at half its height in the cold, and 0.43 eV at 300 K. The two states' parabolas cross 0.80 eV up, which is the classical barrier to capture without light. Any error in HSE06's gap passes into these energies. Stiff modes rule the phonons' mean energy, so the Huang–Rhys factor is a lower bound. In our tests in GaN, this method's emission peaks were 0.15 to 0.9 eV too low.", "With the Fermi level less than 0.45 eV above the valence-band top its energy is below zero, so it would form until it had pushed the Fermi level back.", "Only the nearest neighbours are listed, so longer bonds may be left out. HSE06 often makes so wide a gap too narrow, by a few tenths of an eV or, in the widest, by over 2 eV, so levels may lie further from one edge or both than is given, and one just inside the true gap may be missed. The edges' error also passes into the formation energies of charged states, and of those with a shallow or localised carrier.", "The remaining notes are on the crystal's structure and ground state.", "Learned potentials relaxed some other structures of this formula and put them higher, and DFT didn't calculate them, so one may still be lower."], "on_the_method": {"known_error": "Twenty donors' levels were 0.15 eV from measured ones on average, but the seven deeper than 0.1 eV were 0.4 off and the worst 1.4; formation energies were 0.5 eV off for Schottky and Frenkel pairs, nearly all in halides, and a like calculation of neutral oxygen vacancies was 0.8 eV off."}}, "run_times": {"this_property": ["Our DFT code, r²SCAN single point (28 atoms, 12 k-points): 21 s on 4 vCPUs (AMD EPYC).", "Our DFT code, r²SCAN single point (28 atoms, 48 k-points): 18 s on 16 vCPUs (AMD EPYC).", "Our DFT code, r²SCAN single point with band energies, 3 runs (28 atoms, 12 k-points): from 12 s (bands at 12 k-points) to 42 s (bands at 80 k-points) on 16 vCPUs (AMD EPYC), summing to 78 s.", "Our DFT code, HSE06 single point with band energies (28 atoms, 18 k-points, bands at 3 k-points): 4.7 min on 32 vCPUs (AMD EPYC).", "Our DFT code, r²SCAN single point with band energies (28 atoms, 30 k-points, bands at 4 k-points): 15 s on 16 vCPUs (AMD EPYC).", "Our DFT code, r²SCAN DFPT Γ-point phonons, permittivity and Born charges with their ground state (28 atoms, 24 k-points, further k-points of its own for the field's response): 3.1 min on 16 vCPUs (AMD EPYC).", "pydefect, finite-size charge corrections, 12 runs: 3 s each on 4 vCPUs (AMD EPYC), summing to 36 s.", "Its runs, timed or not, include those on the perfect crystal, and any on an element, but not those behind its hull of competing phases."]}}